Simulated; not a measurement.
{"formula": "Pd8Bi4S", "space_group": "Pmm2", "property": "relaxed structure and formation energy", "method": {"name": "r²SCAN", "program": "dft", "known_error": "On compounds other than oxides and halides in our tests, it missed measured formation enthalpies by 0.06 eV per atom and volumes by 1.6% on average. Its competing phases and elements may have used any of our builds. Put on one zero, their energies agreed within 0.13 meV per atom in nine of ten, but about one magnetic run in fifty ended in another state."}, "notes": ["The values with spin–orbit coupling rest on a further run, with no atom moved. All the others leave it out. In our tests on four compounds of Pb, formation energies lay 0.12 eV per atom below measured enthalpies on average without the coupling, and 0.03 below with it.", "The hull is built from a list of measured and predicted phases of these elements, in the same method. Most of those were relaxed by a learned potential and then loosely by DFT, which in a few left the potential's cell as it was.", "In our tests the cohesive energies of 22 transition metals missed by 0.4 eV per atom on average, and a compound carries its elements' errors in proportion.", "Without spin–orbit coupling, which lowers free atoms of Tl, Pb, Bi and Po, the cohesive energy is too high.", "The states at the Fermi level are averaged over about 0.1 eV.", "A label such as Pd1 counts that element's sites, in the structure's order.", "Our list of phases has no other structure of this formula, so none was compared."], "structure": {"cell": {"a": 3.729, "b": 4.408, "c": 15.038}, "sites": [["Pd", "1a", 0, 0, 0], ["Pd", "1a", 0, 0, 0.3058], ["Pd", "1b", 0, 0.5, 0.1215], ["Pd", "1b", 0, 0.5, 0.7785], ["Pd", "1c", 0.5, 0, 0.4555], ["Pd", "1c", 0.5, 0, 0.7424], ["Pd", "1d", 0.5, 0.5, 0.275], ["Pd", "1d", 0.5, 0.5, 0.613], ["Bi", "1a", 0, 0, 0.6049], ["Bi", "1b", 0, 0.5, 0.4184], ["Bi", "1c", 0.5, 0, 0.1605], ["Bi", "1d", 0.5, 0.5, 0.9691], ["S", "1a", 0, 0, 0.8407]], "relaxed_in": "r²SCAN", "before_relaxation": {"source": "a calculated one from the Alexandria database", "space_group": "Pmm2", "cell": {"a": 3.795, "b": 4.43, "c": 15.014}, "sites": [["Pd", "1a", 0, 0, 0], ["Pd", "1a", 0, 0, 0.3044], ["Pd", "1b", 0, 0.5, 0.1241], ["Pd", "1b", 0, 0.5, 0.7765], ["Pd", "1c", 0.5, 0, 0.4548], ["Pd", "1c", 0.5, 0, 0.7439], ["Pd", "1d", 0.5, 0.5, 0.2781], ["Pd", "1d", 0.5, 0.5, 0.6107], ["Bi", "1a", 0, 0, 0.6048], ["Bi", "1b", 0, 0.5, 0.4209], ["Bi", "1c", 0.5, 0, 0.1598], ["Bi", "1d", 0.5, 0.5, 0.9683], ["S", "1a", 0, 0, 0.8404]]}}, "values": {"formation_energy_eV_per_atom": -0.196, "energy_above_hull_meV_per_atom": 105, "cohesive_energy_eV_per_atom": 3.65, "band_gap_eV": 0.0, "states_at_fermi_level_per_eV_per_atom": 0.5, "unenhanced_sommerfeld_coefficient_mJ_per_K2_per_mol_of_atoms": 1.17, "density_g_per_cm3": 11.55, "volume_Å3_per_atom": 19.01, "magnetic_order": "none", "formation_energy_with_spin_orbit_eV_per_atom": -0.148, "band_gap_with_spin_orbit_eV": 0.0, "states_at_fermi_level_with_spin_orbit_per_eV_per_atom": 0.52, "dimensions_of_bonding": 3, "is_polar": true, "nearest_neighbours_Å": {"Pd–S": 2.38, "Pd–Bi": 2.78, "Pd–Pd": 2.86}, "neighbours": {"Pd1": "1 S at 2.40 Å, 2 Pd at 2.86 Å and 6 Bi (4 at 2.92 and 2 at 3.05 Å)", "Pd2 and Pd7": "4 Bi at 2.78 to 2.87 Å and 6 Pd at 2.92 to 2.97 Å", "Pd3": "4 Pd (2 at 2.86 and 2 at 2.97 Å) and 6 Bi at 2.95 Å", "Pd4": "2 S at 2.39 Å (134° apart), 6 Pd (4 at 2.94 and 2 at 3.11 Å) and 4 Bi at 3.42 Å", "Pd5": "6 Bi (2 at 2.92 and 4 at 2.94 Å) and 4 Pd (2 at 2.92 and 2 at 3.24 Å)", "Pd6": "2 S at 2.38 Å (103° apart), 2 Bi at 2.78 Å and 6 Pd at 2.94 Å", "Pd8": "6 Bi (4 at 2.89 and 2 at 3.47 Å) and 6 Pd (2 at 2.94, 2 at 3.11 and 2 at 3.24 Å)", "Bi1 and Bi2": "10 Pd (8 at 2.78 to 2.94 and 2 at 3.42 to 3.47 Å)", "Bi3": "10 Pd at 2.80 to 3.05 Å", "Bi4": "8 Pd (4 at 2.92, 2 at 2.95 and 2 at 3.42 Å)", "S": "5 Pd (2 at 2.38, 2 at 2.39 and 1 at 2.40 Å)"}, "shortest_distances_of_other_pairs_Å": {"Bi–Bi": 3.57}, "lowest_mixture_of_other_formulas": [{"formula": "Pd5Bi2", "space_group": "C2/m", "share_of_atoms": 0.538, "formation_energy_eV_per_atom": -0.256, "structure_is_from": "the Materials Project"}, {"formula": "PdBi", "space_group": "P6_3/mmc", "share_of_atoms": 0.308, "formation_energy_eV_per_atom": -0.298, "structure_is_from": "the Materials Project"}, {"formula": "PdS", "space_group": "P4_2/m", "share_of_atoms": 0.154, "formation_energy_eV_per_atom": -0.467, "structure_is_from": "the Materials Project"}], "energy_above_that_mixture_meV_per_atom": 105}, "notes_on_the_results": {"notes": ["DFT reaches this structure both by itself and after a learned potential has taken the relaxation's first steps. No distortion of lower symmetry was looked for, except any that an order of spins or orbitals brings, so the crystal may be unstable against one.", "The formation energy is relative to fcc Pd (ferromagnetic in r²SCAN, unlike the real metal; the moments lower that metal by about 10 meV per Pd atom), rhombohedral Bi and orthorhombic S₈.", "No lower state came from starting with parallel or opposed spins. The first, coarse run had moments, which died in the relaxation."]}, "run_times": {"relaxation_and_ground_state": ["The learned potential PET-MAD, first guess at the structure, which DFT may not use (13 atoms): 14 s on 4 vCPUs (AMD EPYC).", "r²SCAN single point, 8 runs (13 atoms): from 24 s (140 k-points, light settings) to 88 s (140 k-points, spin-polarised, light settings) on 4 vCPUs (Intel Xeon), summing to 8.3 min.", "r²SCAN single point, 5 runs: from 18 s (13 atoms, 396 k-points) to 77 s (26 atoms, 64 k-points, spin-polarised, light settings) on 16 vCPUs (Intel Xeon), summing to 4.2 min.", "r²SCAN relaxation, 3 runs (13 atoms, 160 k-points): from 45 s (7 steps) to 2.1 min (spin-polarised, 11 steps) on 16 vCPUs (Intel Xeon), summing to 5.0 min.", "r²SCAN relaxation (13 atoms, 60 k-points, 4 steps): 33 s on 4 vCPUs (Intel Xeon).", "r²SCAN single point with band energies (13 atoms, 196 k-points, bands at 198 k-points): 89 s on 16 vCPUs (Intel Xeon).", "r²SCAN single point with density of states (13 atoms, 96 k-points, 768-point k-mesh for the density of states): 23 s on 16 vCPUs (Intel Xeon).", "r²SCAN+SOC single point with density of states (13 atoms, 96 k-points, 768-point k-mesh for the density of states): 1.7 min on 16 vCPUs (Intel Xeon).", "Together these used 4.0 vCPU-hours."]}}